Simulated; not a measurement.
{"formula": "GaAlN2", "space_group": "P-4m2", "property": "point defect", "of": {"defect": "O on N's site"}, "method": {"name": "HSE06 supercell at one k-point, with the atoms held where r²SCAN left them after a search in PBEsol, and corrected for its size", "program": "VASP 6.6.1, with our DFT code for the band gap and the permittivities, and pydefect 0.10.1 for the correction"}, "notes": ["Charges from +1 to −1 were calculated, in a supercell of 72 atoms whose images lie 9.9 Å apart. There, at one mean-value k-point, away from Γ, VASP relaxed eleven defect structures with PBEsol, and then, with r²SCAN, the best at each charge that the defect held. A relaxation stops, often at its first step in the second functional, once it is predicted to gain under 4 meV more in the first or 8 meV in the second, and that gain is counted. One that runs out of steps may have up to 50 meV left. The size correction (after Kumagai and Oba) uses a static permittivity of 8.8 to 8.9 by axis.", "Only the nearest neighbours are listed, so longer bonds may be left out.", "The remaining notes are on the crystal's structure and ground state.", "The gap in r²SCAN is typically 20 to 30% too narrow, by our tests."], "caution": "Some of these results are doubtful; see the notes after them.", "values": {"host_band_gap_eV": 4.17, "stable_charges": [1, 0], "further_charges_may_be_stable": true, "transition_levels": [{"charges": "+1/0", "above_valence_band_eV": null, "below_conduction_band_eV": null}]}, "structure": {"cell": {"a": 3.139, "c": 4.423}, "sites": [["Ga", "1a", 0, 0, 0], ["Al", "1c", 0.5, 0.5, 0.5], ["N", "2g", 0, 0.5, 0.2609]], "relaxed_in": "r²SCAN", "starting_structure": "a calculated one from the Open Quantum Materials Database"}, "ground_state": {"method": "r²SCAN", "program": "our DFT code", "energy_above_hull_meV_per_atom": 16, "magnetic_order": "none"}, "notes_on_the_results": {"notes": ["VASP then ran HSE06 on three of the defect's structures and on the perfect cell, with the atoms held. Those are the states that were stable in r²SCAN or might become so, and the hybrid hasn't tested any other charge. The valence-band top is the perfect cell's highest level, moved by r²SCAN's step from its k-point to the true top, and the gap of 4.2 eV is HSE06's by our DFT code.", "As the Fermi level rises through the gap, the defect's charge goes from +1 to 0. (+1/0) isn't settled: at a charge of 0, the search for a trapped electron found only one that has at most a quarter of its orbital on any one atom, and whose depth this method can't give. It isn't known whether the defect can turn negative.", "Counting from the valence-band top, the study from r²SCAN's energies, in the same gap, has (+1/0) not settled.", "At a charge of +1, it has 2 Al at 1.92 Å and 2 Ga at 2.05 Å, where N had 2 Al at 1.89 Å and 2 Ga at 1.95 Å.", "These further numbers aren't settled. By HSE06's own states, at +1, 0 and −1, (+1/0) lies 0.26 eV inside the conduction band. The energy of an electron in a wide orbital depends on the cell. At its one k-point, the perfect crystal's lowest empty level lies 0.93 eV above the conduction-band bottom, and the electron gains up to 0.17 eV by exchange with itself.", "HSE06 often makes so wide a gap too narrow, by a few tenths of an eV or, in the widest, by over 2 eV, so levels may lie further from one edge or both than is given, and one just inside the true gap may be missed.", "The remaining notes are on the crystal's structure and ground state.", "Another structure of this formula, one from the Materials Project in space group P3m1, lies 8 meV per atom below the crystal."], "on_the_method": {"known_error": "Twenty donors' levels were 0.13 eV from measured ones on average, but the eight deeper than 0.1 eV were 0.3 off and the worst 1.2."}}, "run_times": {"this_property": ["Our DFT code, r²SCAN single point (4 atoms, 192 k-points): 4 s on 4 vCPUs (Intel Xeon).", "Our DFT code, HSE06 single point with band energies (4 atoms, 108 k-points, bands at 1 k-point): 6 s on 16 vCPUs (Intel Xeon).", "Our DFT code, r²SCAN single point with band energies (4 atoms, 567 k-points, bands at 4 k-points): 5 s on 4 vCPUs (Intel Xeon).", "Our DFT code, r²SCAN DFPT Γ-point phonons, permittivity and Born charges with their ground state (4 atoms, 192 k-points, further k-points of its own for the field's response): 11 s on 4 vCPUs (AMD EPYC).", "pydefect, finite-size charge corrections, 15 runs: 2 to 3 s each on 4 vCPUs, summing to 31 s.", "Its runs, timed or not, include those on the perfect crystal, and the semilocal search for the defect's structures."]}}